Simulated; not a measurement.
{"formula": "H3B3O6", "space_group": "Pnma", "property": "refractive index and optical absorption", "method": {"name": "r²SCAN+rVV10 by independent particles, moved to HSE06's gap, without excitons, local fields, phonons or spin–orbit coupling", "program": "dft", "known_error": "In our tests on three crystals of molecules or rare-gas atoms the refractive index was 6 to 9% too high, partly because their relaxed cells are denser than the measured ones."}, "notes": ["Local fields, which are strong in a molecule or a molecular ion, would lower the index most along its bonds, and can halve the birefringence.", "The onsets rest on HSE06's gap, which is too narrow in such crystals, and leave out excitons, which lower a real edge and so take back much of that error, or reverse it. In our two tests, that gap lay 0.3 and 0.4 eV above the measured edge of absorption.", "The remaining notes are on the crystal's structure and ground state.", "A real form can lie above another if it is made at high pressure or temperature. DFT can also misrank two forms, as r²SCAN puts rutile above anatase, and hcp Co above bcc.", "In a crystal of molecules, the gap in r²SCAN+rVV10 was typically 35 to 45% narrower than by G₀W₀ in our tests."], "values": {"refractive_index_at_long_wavelengths": 1.51, "electronic_permittivity": 2.27, "refractive_index_at_589_nm": 1.52, "refractive_index_at_589_nm_by_polarisation": {"along a": 1.56, "along b": 1.42, "along c": 1.56}, "birefringence_at_long_wavelengths": 0.135, "birefringence_at_589_nm": 0.138, "abbe_number": 87, "onset_of_direct_absorption_at_1_per_μm_eV": 8.7, "onset_above_band_gap_eV": 0.46, "onset_of_direct_absorption_at_10_per_μm_eV": 9.95, "direct_absorption_at_589_nm_per_μm": 0, "efficiency_of_an_ideal_solar_cell_0.5_μm_thick_by_direct_absorption_percent": 0.0}, "measured": ["Measured: refractive index 1.378 (orthorhombic, HBO2-III, at 589 nm, least principal value).", "Measured: refractive index 1.503 (orthorhombic, HBO2-III, at 589 nm, middle principal value).", "Measured: refractive index 1.507 (orthorhombic, HBO2-III, at 589 nm, greatest principal value)."], "structure": {"cell": {"a": 9.691, "b": 5.829, "c": 7.912}, "sites": [["H", "4c", 0.0403, 0.25, 0.2003], ["H", "4c", 0.2049, 0.25, -0.0155], ["H", "4c", 0.4675, 0.25, 0.0265], ["B", "4c", 0.1729, 0.25, 0.4985], ["B", "4c", 0.2934, 0.25, 0.7602], ["B", "4c", 0.4181, 0.25, 0.502], ["O", "4c", 0.0432, 0.25, 0.0752], ["O", "4c", 0.0535, 0.25, 0.4083], ["O", "4c", 0.1715, 0.25, 0.6718], ["O", "4c", 0.2964, 0.25, 0.4108], ["O", "4c", 0.2973, 0.25, 0.9323], ["O", "4c", 0.4159, 0.25, 0.6751]], "relaxed_in": "r²SCAN+rVV10", "starting_structure": "a measured one from the Crystallography Open Database"}, "ground_state": {"method": "r²SCAN+rVV10", "program": "dft", "energy_above_hull_meV_per_atom": 18, "magnetic_order": "none"}, "notes_on_the_results": {"notes": ["Every transition is moved up by 1.37 eV, which makes the least direct gap 8.29 eV, as in HSE06. The band gap in HSE06 is 8.24 eV, and without phonons nothing is absorbed between the two.", "The transition across r²SCAN+rVV10's least direct gap, at Γ, is weak: its Kane energy 2|p|²/m is 0.74 eV, as a mean over polarisations (2.2 along a, 0.00 along b and 0.00 along c). That is summed over the 2 transitions within about 0.03 eV of the lowest. The first transition at that point whose mean Kane energy is 1 eV or more lies 0.54 eV higher.", "Direct absorption that is under 1 per μm, but can still matter in a thick piece, begins at the least direct gap of 8.29 eV.", "Some polarisation reaches 1 per μm at 8.35 eV, and at 9.19 eV all of them do, a spread of 0.84 eV. By axis, it is first reached at 8.35 eV along a, 9.19 eV along b and 8.84 eV along c.", "Up to 15 eV, the mean ε₂, smoothed by 0.1 eV, has peaks of 6.0 at 10.5 eV and 1.4 at 11.9 eV.", "The remaining notes are on the crystal's structure and ground state.", "Its volume ends 8% smaller and its cell's b ends 7% shorter than in the measured structure from which it began. The calculation leaves out thermal and zero-point expansion.", "The crystal lies 18 meV per atom above another structure of this formula, a measured one (COD 9016135) in space group P2_1/c, whose strongest bonds, judged by their lengths, form chains."]}, "run_times": {"this_property": ["HSE06 single point with band energies, 2 runs (48 atoms, 18 k-points): 21 s (bands at 1 k-point) and 28 s (bands at 6 k-points) on 16 vCPUs (AMD EPYC).", "r²SCAN+rVV10 single point with independent-particle optics (48 atoms, 54 k-points, 221 bands, k·p interpolation between the k-points): 37 s on 16 vCPUs (AMD EPYC).", "r²SCAN+rVV10 single point with independent-particle optics (48 atoms, 54 k-points, 1 k-point for the optics, 88 empty bands): 23 s on 16 vCPUs (AMD EPYC).", "Together these used 29 vCPU-minutes."]}}